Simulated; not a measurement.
{"formula": "MgInBi", "space_group": "Pnma", "property": "Bader charges", "method": {"name": "r²SCAN+rVV10, with Bader's analysis of the density", "program": "our DFT code", "known_error": "In our tests on over 100 crystals, our DFT code's and VASP's mean charges of an element differed by 0.01 e in the median, and by about 0.3 e at most, in perchlorates, where our DFT code's match a calculation with all the electrons."}, "notes": ["A Bader charge is not an oxidation state: in a salt it's usually smaller, and in an alloy it also counts how the atoms share the space.", "Our own script averages the atoms' charges, and gives any maximum of the density on a bond between two like atoms of a non-metal or metalloid to those atoms.", "Electrons between the atoms, as in an electride, count as an atom's unless the density has a maximum there.", "The values leave out spin–orbit coupling."], "structure": {"cell": {"a": 8.158, "b": 4.921, "c": 8.38}, "sites": [["Mg", "4c", 0.1252, 0.25, 0.0688], ["In", "4c", 0.0084, 0.25, 0.6943], ["Bi", "4c", 0.2504, 0.25, 0.403]], "relaxed_in": "r²SCAN+rVV10", "starting_structure": "a calculated one from the Alexandria database"}, "values": {"mean_charges_e": {"Mg": 1.48, "In": 0.05, "Bi": -1.53}, "mean_basin_volumes_Å3": {"Mg": 8.3, "In": 30.4, "Bi": 45.4}}, "ground_state": {"method": "r²SCAN+rVV10", "program": "our DFT code", "energy_above_hull_meV_per_atom": 59, "magnetic_order": "none"}, "run_times": {"this_property": ["Our DFT code, r²SCAN+rVV10 single point with Bader charges (12 atoms, 240 k-points): 16 s on 16 vCPUs (AMD EPYC)."]}}